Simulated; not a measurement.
{"material": "amorphous SiO₂/largely crystalline HfO₂ with an oxide layer of 50% Bi and 50% Sc, at 3.6×10¹⁴ cations/cm²", "family": "thinner and thicker dipole layers between amorphous silica and largely crystalline hafnia", "design": {"dopant": "Sc", "codopant": "Bi", "share": 50, "cations": 4}, "added_cations_1e14_per_cm2": {"Bi": 1.81, "Sc": 1.81}, "method": "Learned potentials made this structure. NEP89 quenched the two films, and PET-MAD relaxed them, and then, with every mass set to 25 u, melted the middle of the stack at 5000 K, held it at 3200 K for 4.5 ps, cooled it to 1400 K in 9 ps and then to 100 K, and relaxed it. r²SCAN at 500 eV (PAW, Γ point, dipole correction) then relaxed it for up to 12 steps, towards 0.12 eV/Å. Atoms tagged 0 stayed where the potentials put them, and those tagged 2 moved as one body. The undoped stacks' and crystalline oxides' values were calculated beforehand in the DFT code, with the same PAW files. A threshold shift is the vacuum step of a blank, which is the same stack with a layer of HfO₂, less this stack's. The blank's layer has as many cations as this one. What HSE06 adds to the blank is taken from a blank with eight. No cell was tested for whether bonds still join the silica to the hafnia.", "check_against_measurements": "At this dose the method failed its check. With La, Al and Y, mean shifts from the blank were 0.165 V off, where predicting no shift gives 0.166, though the three came out in the measured order. From the stack with no layer, which wasn't the check's zero, they were 0.05 V off. The measured values were interpolated or scaled from other doses, and the other elements and quantities are unchecked at this one. No measured shift was compared for Bi. Measured with Sc alone, in other stacks: −0.05 V for a whole film of its oxide, with fixed charge taken out (Adachi et al., ECS Transactions 11(4), 157, 2007).", "limits": "There is no silicon channel, gate metal or fixed charge, and the layer was put at the interface by hand. The potentials have no explicit long-range electrostatics. PET-MAD's energies favour large dipoles more than r²SCAN's do, so it probably exaggerates differences between layers. The slab's free faces can set its gap. The melt's height is fixed by an assumed volume for each oxide, which the added thickness mostly repeats.", "note": "This is one small glass. Its step scatters from glass to glass by 0.6 to 1.2 V, depending on the layer, so only the mean of many is a prediction. A state's shares are as the DFT code divides it among the atoms, and another division would give other shares.", "zero_of_the_shifts": "The blank only adds HfO₂ to HfO₂, which should shift nothing, yet its vacuum step lies 0.21 ± 0.05 V from that of the stack with no layer, for an unknown cause. So the zero of these shifts is unsure by about that much, and those from the blank were mostly more negative than the measured ones.", "threshold_shift_of_all_cells_V": {"mean": -0.332, "standard_error": 0.062, "cells": 126, "mean_from_the_stack_with_no_layer": -0.119}, "r2SCAN": {"vacuum_step_hafnia_less_silica_eV": -0.799, "slab_gap_eV": 4.279, "highest_filled_state_shares": {"O": 0.95, "Si": 0.0, "Hf": 0.04, "Sc": 0.0, "Bi": 0.0}, "lowest_empty_state_shares": {"O": 0.43, "Si": 0.02, "Hf": 0.08, "Sc": 0.07, "Bi": 0.39}, "threshold_shift_V": 0.14, "largest_force_left_eV_per_angstrom": 0.107, "dopants": {"Bi": {"effective_coordination_number": 3.26, "oxygen_bond_angstrom": 2.129, "share_of_its_oxygens_on_Si": 0.83, "share_of_its_oxygens_on_Hf": 0.17}, "Sc": {"effective_coordination_number": 4.31, "oxygen_bond_angstrom": 2.049, "share_of_its_oxygens_on_Si": 0.4, "share_of_its_oxygens_on_Hf": 0.7}}, "Si_O_Si_bridges": 43, "oxygens_on_one_Si": 10, "O_O_bonds": 0}, "structure_from_the_learned_potentials": {"cell_angstrom": [10.5, 10.5, 28.0], "elements": "O O Si O O Si O O O O Si Si O Si O O Si Si Si O Si O O O Si Si O O O O Si Si O O O O Si O O O O O Si O Si Si O Si O O O O Si O O O O O O O O Si O Si Si Si O O Si O O O O O Hf O O O O O O Hf Hf Hf Hf O Hf Hf O O O O O O O Hf O Hf O O O O O O Hf O Hf Hf O O Hf O Hf O O O O O Hf Hf Hf O O Hf O O O Hf O O O Hf Hf O O Hf O O O O Hf Hf O O O Sc O O Bi O Bi Sc O O", "tags": "1001110011011110011100101001010001101000000101000011000101100111111101012112212121111221111122222121122112221122212211111111222211122122121122221111111111", "positions_angstrom": [[0.247, 3.748, 11.601], [4.109, 6.675, 7.475], [1.584, 4.051, 7.998], [9.329, 10.07, 12.172], [6.57, 6.446, 11.344], [1.64, 4.427, 11.187], [2.352, 7.379, 5.722], [8.678, 5.124, 7.615], [3.796, 2.254, 9.953], [8.827, 3.652, 9.738], [1.629, 8.667, 6.442], [7.977, 6.62, 12.172], [2.415, 8.811, 14.598], [1.565, 9.101, 9.569], [6.606, 0.04, 12.616], [1.655, 8.47, 8.068], [7.398, 9.168, 8.531], [3.829, 8.711, 13.867], [1.407, 1.245, 15.038], [2.87, 3.651, 11.91], [3.836, 0.393, 6.3], [2.869, 3.189, 7.53], [3.8, 7.438, 12.836], [0.127, 3.354, 7.834], [3.037, 6.986, 11.461], [7.943, 5.652, 6.251], [7.91, 9.407, 5.431], [0.022, 9.24, 10.002], [6.96, 10.434, 7.611], [2.367, 8.234, 10.685], [5.672, 6.67, 7.895], [6.789, 10.482, 5.99], [5.194, 10.15, 5.75], [2.252, 0.07, 9.679], [4.044, 10.025, 12.857], [5.534, 3.272, 6.656], [9.148, 9.155, 10.856], [0.074, 8.82, 5.954], [6.182, 8.06, 8.59], [6.534, 6.389, 6.563], [7.602, 4.289, 5.379], [2.514, 9.981, 6.048], [3.943, 3.288, 6.301], [4.868, 10.464, 10.376], [9.007, 8.393, 6.157], [5.183, 0.277, 11.937], [3.984, 0.674, 7.905], [2.973, 6.073, 6.469], [8.116, 2.613, 7.282], [3.692, 1.853, 5.546], [0.294, 2.381, 15.31], [1.772, 4.384, 9.581], [9.042, 3.619, 8.13], [3.614, 4.779, 5.646], [7.008, 1.477, 5.346], [4.12, 6.292, 10.501], [8.846, 6.849, 5.604], [1.799, 5.962, 11.736], [8.643, 5.141, 12.053], [8.65, 8.45, 7.755], [5.913, 5.393, 8.863], [3.716, 0.723, 9.466], [8.414, 2.503, 12.005], [9.139, 3.772, 11.342], [4.21, 2.987, 11.333], [5.561, 5.547, 10.469], [8.939, 7.612, 11.282], [5.388, 4.065, 11.09], [7.038, 2.917, 6.116], [7.885, 9.658, 9.974], [1.665, 5.462, 7.22], [4.794, 1.837, 12.323], [0.481, 5.952, 22.648], [9.202, 4.309, 17.062], [2.607, 4.193, 18.518], [8.121, 7.693, 20.639], [5.4, 0.697, 20.834], [9.77, 9.187, 15.183], [8.165, 2.441, 22.594], [4.348, 0.643, 16.911], [0.475, 2.452, 22.653], [5.321, 9.268, 17.16], [2.581, 7.75, 18.532], [0.049, 5.973, 17.489], [5.247, 5.936, 17.464], [0.474, 9.454, 22.654], [6.873, 4.192, 22.221], [7.817, 7.65, 18.582], [1.522, 2.334, 18.499], [4.014, 9.47, 18.91], [6.658, 9.365, 18.785], [3.982, 5.917, 19.032], [8.121, 4.19, 20.636], [8.165, 9.438, 22.6], [5.4, 4.197, 20.831], [1.623, 7.703, 22.225], [0.15, 0.7, 20.837], [2.778, 0.679, 18.395], [2.871, 7.708, 20.638], [4.015, 2.455, 18.887], [9.482, 0.76, 17.177], [8.121, 0.689, 20.641], [5.4, 7.7, 20.833], [9.2, 2.526, 19.002], [5.258, 2.7, 17.042], [0.148, 7.702, 20.838], [4.285, 2.448, 21.12], [6.871, 7.693, 22.224], [5.811, 2.172, 15.241], [7.165, 10.022, 16.447], [1.621, 0.702, 22.228], [8.17, 5.937, 22.594], [9.536, 2.447, 21.122], [6.786, 2.208, 18.288], [5.724, 2.446, 22.648], [2.916, 9.454, 22.598], [3.957, 4.33, 16.991], [1.197, 4.373, 17.044], [7.841, 4.142, 18.525], [0.023, 9.425, 17.187], [10.436, 2.66, 17.245], [1.138, 7.648, 17.016], [6.524, 7.481, 16.819], [7.931, 0.521, 18.417], [2.872, 4.2, 20.635], [2.922, 5.952, 22.589], [2.919, 2.455, 22.597], [9.538, 5.946, 21.122], [9.232, 5.963, 19.03], [6.469, 4.358, 16.993], [2.892, 1.781, 14.78], [9.534, 9.449, 21.125], [6.87, 0.692, 22.225], [9.27, 9.34, 18.909], [5.728, 5.946, 22.645], [4.288, 5.949, 21.116], [6.692, 5.954, 18.907], [0.15, 4.197, 20.837], [1.485, 5.993, 18.918], [1.504, 9.558, 18.652], [1.626, 4.2, 22.223], [4.284, 9.45, 21.124], [5.723, 9.445, 22.652], [2.871, 0.706, 20.642], [4.978, 9.115, 14.964], [4.564, 0.861, 14.692], [1.496, 0.38, 16.497], [4.015, 7.613, 17.102], [0.553, 8.906, 13.555], [9.087, 7.561, 16.971], [8.379, 1.023, 13.411], [7.882, 8.306, 15.399], [0.816, 0.44, 13.749], [7.856, 7.247, 13.655]]}, "structure_after_r2SCAN": {"cell_angstrom": [10.5, 10.5, 28.0], "elements": "O O Si O O Si O O O O Si Si O Si O O Si Si Si O Si O O O Si Si O O O O Si Si O O O O Si O O O O O Si O Si Si O Si O O O O Si O O O O O O O O Si O Si Si Si O O Si O O O O O Hf O O O O O O Hf Hf Hf Hf O Hf Hf O O O O O O O Hf O Hf O O O O O O Hf O Hf Hf O O Hf O Hf O O O O O Hf Hf Hf O O Hf O O O Hf O O O Hf Hf O O Hf O O O O Hf Hf O O O Sc O O Bi O Bi Sc O O", "tags": "1001110011011110011100101001010001101000000101000011000101100111111101012112212121111221111122222121122112221122212211111111222211122122121122221111111111", "positions_angstrom": [[0.204, 3.622, 11.59], [4.109, 6.675, 7.475], [1.584, 4.051, 7.998], [9.195, 9.718, 12.239], [6.436, 6.305, 11.346], [1.587, 4.313, 11.188], [2.352, 7.379, 5.722], [8.678, 5.124, 7.615], [3.681, 2.166, 9.958], [8.794, 3.564, 9.721], [1.629, 8.667, 6.442], [7.88, 6.408, 12.092], [2.326, 8.642, 14.466], [1.536, 9.016, 9.588], [6.542, -0.112, 12.566], [1.655, 8.47, 8.068], [7.398, 9.168, 8.531], [3.74, 8.489, 13.756], [1.164, 0.948, 14.912], [2.829, 3.572, 11.932], [3.836, 0.393, 6.3], [2.869, 3.189, 7.53], [3.757, 7.208, 12.764], [0.127, 3.354, 7.834], [2.959, 6.823, 11.398], [7.943, 5.652, 6.251], [7.91, 9.407, 5.431], [0.002, 9.076, 10.061], [6.96, 10.434, 7.611], [2.361, 8.119, 10.653], [5.672, 6.67, 7.895], [6.789, 10.482, 5.99], [5.194, 10.15, 5.75], [2.208, -0.013, 9.687], [3.983, 9.819, 12.761], [5.534, 3.272, 6.656], [9.089, 8.936, 10.843], [0.074, 8.82, 5.954], [6.182, 8.06, 8.59], [6.534, 6.389, 6.563], [7.602, 4.289, 5.379], [2.514, 9.981, 6.048], [3.943, 3.288, 6.301], [4.839, 10.382, 10.324], [9.007, 8.393, 6.157], [5.128, 0.138, 11.9], [3.984, 0.674, 7.905], [2.973, 6.073, 6.469], [8.116, 2.613, 7.282], [3.692, 1.853, 5.546], [-0.047, 2.006, 15.138], [1.754, 4.324, 9.587], [9.042, 3.619, 8.13], [3.614, 4.779, 5.646], [7.008, 1.477, 5.346], [4.003, 6.086, 10.434], [8.846, 6.849, 5.604], [1.691, 5.858, 11.712], [8.511, 4.916, 12.032], [8.65, 8.45, 7.755], [5.913, 5.393, 8.863], [3.666, 0.646, 9.458], [8.47, 2.245, 11.945], [9.099, 3.582, 11.324], [4.141, 2.865, 11.333], [5.472, 5.404, 10.437], [8.823, 7.37, 11.146], [5.34, 3.909, 11.039], [7.038, 2.917, 6.116], [7.895, 9.601, 9.979], [1.665, 5.462, 7.22], [4.679, 1.679, 12.309], [0.148, 5.582, 22.482], [8.906, 3.95, 16.883], [2.304, 3.838, 18.347], [7.789, 7.323, 20.473], [5.068, 0.328, 20.668], [9.538, 8.937, 15.067], [7.833, 2.071, 22.428], [4.071, 0.291, 16.778], [0.143, 2.082, 22.487], [5.036, 8.922, 17.053], [2.284, 7.385, 18.359], [-0.245, 5.619, 17.306], [4.961, 5.59, 17.304], [0.141, 9.084, 22.488], [6.541, 3.822, 22.055], [7.522, 7.294, 18.423], [1.221, 1.98, 18.344], [3.701, 9.105, 18.75], [6.342, 8.99, 18.672], [3.664, 5.569, 18.855], [7.789, 3.82, 20.47], [7.833, 9.068, 22.434], [5.068, 3.828, 20.665], [1.291, 7.333, 22.059], [-0.182, 0.33, 20.671], [2.474, 0.325, 18.241], [2.539, 7.339, 20.472], [3.703, 2.094, 18.731], [9.22, 0.407, 17.064], [7.789, 0.319, 20.475], [5.068, 7.331, 20.667], [8.909, 2.193, 18.834], [4.978, 2.359, 16.942], [-0.184, 7.332, 20.672], [3.953, 2.078, 20.954], [6.539, 7.323, 22.058], [5.57, 1.837, 15.158], [6.935, 9.722, 16.4], [1.289, 0.332, 22.062], [7.838, 5.567, 22.428], [9.204, 2.077, 20.957], [6.495, 1.862, 18.172], [5.392, 2.076, 22.482], [2.584, 9.084, 22.433], [3.672, 3.976, 16.848], [0.905, 4.009, 16.871], [7.555, 3.798, 18.36], [-0.264, 9.085, 17.067], [10.141, 2.307, 17.099], [0.862, 7.295, 16.833], [6.253, 7.151, 16.663], [7.627, 0.156, 18.26], [2.54, 3.83, 20.469], [2.589, 5.583, 22.423], [2.586, 2.086, 22.431], [9.206, 5.576, 20.956], [8.923, 5.598, 18.846], [6.184, 4.011, 16.849], [2.63, 1.562, 14.723], [9.202, 9.079, 20.96], [6.538, 0.323, 22.06], [8.958, 8.971, 18.757], [5.396, 5.576, 22.479], [3.956, 5.579, 20.951], [6.375, 5.61, 18.752], [-0.182, 3.827, 20.671], [1.165, 5.633, 18.738], [1.207, 9.198, 18.504], [1.294, 3.83, 22.057], [3.952, 9.08, 20.958], [5.391, 9.076, 22.486], [2.539, 0.337, 20.476], [4.889, 8.831, 14.856], [4.288, 0.581, 14.61], [1.228, 0.064, 16.357], [3.736, 7.274, 16.938], [0.39, 8.585, 13.5], [8.815, 7.238, 16.809], [8.345, 0.807, 13.408], [7.62, 8.05, 15.287], [0.67, 0.13, 13.596], [7.768, 7.02, 13.57]]}, "run_times": ["melt and quench of 2 cells with the learned potential PET-MAD, 64 runs (154 atoms): 2,175 to 4,203 s each on 4 vCPUs (AMD EPYC, Intel Xeon).", "r²SCAN relaxation, 128 runs (154 atoms): 75 to 1,168 s each on 16 vCPUs (AMD EPYC, Intel Xeon).", "HSE06 single point, 4 runs (154 atoms): 345 to 671 s each on 16 vCPUs (AMD EPYC, Intel Xeon)."]}